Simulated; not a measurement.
{"formula": "Ca(HF2)F", "space_group": "Cmce", "property": "effective masses", "method": {"name": "r²SCAN without spin–orbit coupling or phonons, as the bare bands' conductivity masses, averaged over each edge's carriers at 300 K", "program": "The DFT code and BoltzTraP2 26.3.1", "known_error": "We have no test on bands as narrow as its holes', whose masses depend strongly on the functional, and whose real carriers often hop as small polarons, while in our tests the electrons' masses of 12 semiconductors were 8% off HSE06's."}, "notes": ["A carrier's mass is the harmonic mean over directions.", "The distance to the next band is the least at one k-point, among the states within 0.1 eV of the edge.", "Coordinates of k are in the reciprocal axes of the conventional cell.", "The remaining notes are on the crystal's structure and ground state.", "The gap of a halide in r²SCAN is typically 25 to 35% too narrow, by our tests."], "caution": "The crystal's structure or ground state is in some doubt; see the notes after the results.", "structure": {"cell": {"a": 7.407, "b": 8.372, "c": 6.835}, "sites": [["Ca", "8f", 0, 0.1808, 0.141], ["H", "8d", 0.3238, 0, 0], ["F", "8f", 0, 0.0932, 0.8276], ["F", "16g", 0.1791, 0.1238, 0.4323]], "relaxed_in": "r²SCAN", "starting_structure": "a calculated one from the Alexandria database"}, "values": {"electron_mass_mₑ": 0.59, "electron_masses_by_direction_mₑ": {"along a": 0.56, "along b": 0.6, "along c": 0.63}, "electron_density_of_states_mass_mₑ": 0.59, "effective_density_of_conduction_states_at_300_K_per_cm3": 1.1e+19, "conduction_bottom_at": "Γ", "distance_to_the_next_conduction_band_eV": 1.24, "hole_mass_mₑ": 9.0, "hole_masses_by_direction_mₑ": {"along a": 6.7, "along c": 9.2, "along b": 14}, "hole_density_of_states_mass_mₑ": 11, "effective_density_of_valence_states_at_300_K_per_cm3": 8.6e+20, "valence_top_at": "zone-boundary point k = (0, 1, 0)", "distance_to_the_next_valence_band_eV": 0.0}, "ground_state": {"method": "r²SCAN", "program": "dft", "energy_above_hull_meV_per_atom": 20, "magnetic_order": "none"}, "notes_on_the_results": {"notes": ["The valence band comes within 0.02 eV of its top at Γ too.", "The remaining notes are on the crystal's structure and ground state.", "The crystal's relaxation moved far from the starting structure.", "The crystal's relaxation began in space group P2_1/c with 20 atoms in the primitive cell, and ended within 0.03 Å of the higher symmetry of space group Cmce."]}, "run_times": {"this_property": ["r²SCAN single point with band energies, 5 runs (20 atoms, 48 k-points): from 6 s (bands at 166 k-points) to 17 s (bands at 320 k-points) on 16 vCPUs, summing to 57 s.", "BoltzTraP2, band interpolation and Boltzmann transport (20 atoms, 9 bands, 498 irreducible k-points): 9 s on 4 vCPUs (AMD EPYC).", "Together these used 16 vCPU-minutes."]}}